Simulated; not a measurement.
{"material": "amorphous SiO₂/largely crystalline HfO₂ with an oxide layer of 75% Ti and 25% Mo", "family": "dipole layers between amorphous silica and largely crystalline hafnia", "design": {"dopant": "Ti", "codopant": "Mo", "share": 25}, "added_cations_1e14_per_cm2": {"Mo": 1.81, "Ti": 5.44}, "method": "Learned potentials made this structure. NEP89 quenched the two films, and PET-MAD relaxed them, and then, with every mass set to 25 u, melted the middle of the stack at 5000 K, held it at 3200 K for 4.5 ps, cooled it to 1400 K in 9 ps and then to 100 K, and relaxed it. r²SCAN at 500 eV (PAW, Γ point, dipole correction) then relaxed it for up to 12 steps, towards 0.12 eV/Å. Atoms tagged 0 stayed where the potentials put them, and those tagged 2 moved as one body. The undoped stacks' and crystalline oxides' values were calculated beforehand in the DFT code, with the same PAW files. A threshold shift is the vacuum step of a blank, which is the same stack with a layer of HfO₂, less this stack's.", "check_against_measurements": "This method missed its check: for six elements, differences between mean shifts were 0.32 V off, where 0.25 was allowed and predicting no change gives 0.44. That supports a large change's direction, and not its size. The other quantities are unchecked. No measured shift was compared for Mo. Measured with Ti alone, in other stacks: about +0.25 V for 1 nm of its oxide (Maeng et al., Applied Physics Letters 96, 082905, 2010).", "limits": "There is no silicon channel, gate metal or fixed charge, and the layer was put at the interface by hand. The potentials have no explicit long-range electrostatics. PET-MAD's energies favour large dipoles more than r²SCAN's do, so it probably exaggerates differences between layers. The slab's free faces can set its gap. The melt's height is fixed by an assumed volume for each oxide, which the added thickness mostly repeats.", "note": "This is one small glass. Its step scatters from glass to glass by 0.6 to 1.2 V, depending on the layer, so only the mean of many is a prediction. A state's shares are as the DFT code divides it among the atoms, and another division would give other shares.", "zero_of_the_shifts": "The blank only adds HfO₂ to HfO₂, which should shift nothing, yet its vacuum step lies 0.26 ± 0.05 V from that of the stack with no layer, for an unknown cause. So the zero of these shifts is unsure by about that much, and those from the blank were mostly more negative than the measured ones. This layer's mean shift is negative from the blank and positive from the stack with no layer, so the calculation doesn't show which way it moves a threshold.", "threshold_shift_of_all_cells_V": {"mean": -0.128, "standard_error": 0.061, "cells": 125, "mean_from_the_stack_with_no_layer": 0.131}, "r2SCAN": {"vacuum_step_hafnia_less_silica_eV": -1.482, "slab_gap_eV": 1.999, "highest_filled_state_shares": {"O": 0.95, "Si": 0.0, "Hf": 0.05, "Ti": 0.0, "Mo": 0.0}, "lowest_empty_state_shares": {"O": 0.34, "Si": 0.01, "Hf": 0.03, "Ti": 0.02, "Mo": 0.6}, "threshold_shift_V": 0.086, "largest_force_left_eV_per_angstrom": 0.064, "dopants": {"Mo": {"effective_coordination_number": 4.59, "oxygen_bond_angstrom": 1.841, "share_of_its_oxygens_on_Si": 0.18, "share_of_its_oxygens_on_Hf": 0.73}, "Ti": {"effective_coordination_number": 4.21, "oxygen_bond_angstrom": 1.866, "share_of_its_oxygens_on_Si": 0.2, "share_of_its_oxygens_on_Hf": 0.72}}, "Si_O_Si_bridges": 43, "oxygens_on_one_Si": 10, "O_O_bonds": 0}, "structure_from_the_learned_potentials": {"cell_angstrom": [10.5, 10.5, 29.0], "elements": "O O Si O Si O O O O O Si Si O O O O O O O Si O O Si O O O O O Si O O O O Si O Si O Si O O Si O O O Si O O O Si O Si Si Si Si Si O O O O O O O O O Si Si Si Si O Si O Si O O O Hf O O O O O O O Hf Hf O O O O O Hf Hf O O O O O O Hf Hf O O Hf O Hf O O Hf Hf O Hf Hf O O Hf O Hf O O Hf O O O O O O Hf O Hf O O Hf O O O Hf O Hf Hf O O Hf Hf O O Ti O O Mo O O Ti O O O Ti O O O O O Ti O Mo O O O Ti Ti O", "tags": "11101100100001111100010011001010101110101001101101000000001100000111111121221212111222211121221111211111122112211222122221212222112211121122211211111111111111111111111111", "positions_angstrom": [[4.439, 3.525, 10.001], [10.391, 4.726, 9.518], [2.179, 0.585, 9.3], [2.556, 7.418, 8.532], [4.79, 1.997, 10.397], [6.913, 2.082, 13.345], [2.048, 0.667, 7.705], [3.734, 3.728, 5.772], [1.671, 9.576, 9.655], [0.396, 8.59, 7.488], [4.088, 7.032, 8.182], [5.14, 9.681, 6.653], [4.251, 5.845, 7.094], [0.647, 3.273, 11.911], [5.944, 10.192, 12.471], [8.182, 4.266, 12.306], [0.256, 7.364, 9.797], [0.439, 5.954, 11.996], [7.866, 5.01, 7.382], [4.957, 4.532, 6.456], [5.914, 10.472, 7.854], [8.23, 0.039, 9.06], [1.022, 4.642, 8.345], [4.654, 8.32, 7.392], [6.367, 1.606, 10.128], [6.516, 8.973, 10.134], [7.579, 8.41, 7.683], [7.849, 2.363, 8.122], [0.103, 1.954, 11.14], [9.134, 9.117, 5.611], [5.384, 10.451, 18.425], [1.551, 3.405, 7.433], [7.186, 4.226, 9.759], [1.189, 8.236, 8.836], [8.425, 9.964, 11.77], [10.197, 6.04, 10.511], [7.151, 7.867, 12.525], [7.139, 3.821, 8.202], [3.134, 5.021, 11.671], [9.204, 5.132, 5.24], [3.68, 4.95, 10.131], [6.347, 9.361, 5.577], [3.873, 10.435, 5.98], [2.361, 4.93, 9.202], [6.984, 9.236, 11.693], [7.524, 7.031, 5.496], [6.128, 5.694, 11.611], [1.169, 1.659, 9.955], [2.306, 0.413, 6.122], [3.716, 0.964, 9.714], [7.704, 5.474, 5.834], [7.001, 9.549, 8.678], [0.225, 5.644, 5.627], [2.143, 3.384, 5.892], [7.676, 8.526, 6.058], [5.615, 3.677, 7.673], [6.231, 4.824, 5.427], [2.024, 1.841, 5.388], [4.544, 6.256, 9.566], [9.098, 2.067, 10.51], [0.423, 7.21, 5.171], [0.58, 5.734, 7.221], [1.295, 9.807, 5.456], [1.266, 4.502, 5.062], [0.193, 8.676, 5.896], [6.157, 6.641, 12.928], [7.535, 5.067, 11.078], [7.911, 1.55, 9.533], [8.608, 6.224, 10.675], [9.684, 10.068, 12.773], [3.329, 7.953, 15.999], [5.632, 1.169, 13.048], [8.989, 6.714, 22.103], [3.998, 5.322, 15.911], [7.24, 9.467, 23.876], [5.492, 8.178, 23.497], [8.742, 7.936, 18.438], [1.994, 4.194, 21.913], [9.433, 2.808, 18.046], [3.744, 1.784, 23.935], [4.81, 7.327, 13.505], [1.446, 7.903, 17.831], [9.021, 0.44, 18.72], [8.996, 2.936, 23.501], [0.241, 0.35, 22.402], [5.498, 4.186, 21.916], [0.245, 1.784, 23.93], [3.621, 2.435, 16.58], [7.318, 2.734, 19.835], [9.269, 6.397, 14.246], [8.99, 8.179, 23.495], [10.341, 6.65, 18.487], [3.737, 9.468, 23.871], [7.241, 7.027, 23.923], [3.814, 5.273, 20.328], [3.646, 0.151, 20.296], [3.754, 2.83, 19.91], [8.61, 5.444, 18.308], [7.241, 5.595, 22.396], [7.06, 1.127, 18.513], [0.275, 8.085, 20.062], [2.531, 10.229, 18.024], [2.221, 4.201, 19.752], [5.703, 5.094, 18.127], [2.082, 9.077, 19.717], [3.739, 7.029, 23.922], [3.741, 4.224, 23.868], [3.767, 1.319, 18.553], [9.108, 9.308, 19.856], [0.237, 9.47, 23.867], [3.74, 5.598, 22.396], [5.0, 6.978, 15.455], [2.344, 5.148, 18.057], [7.246, 1.782, 23.938], [3.742, 0.35, 22.409], [0.243, 4.225, 23.864], [2.081, 6.273, 16.417], [5.495, 9.437, 21.918], [1.992, 6.717, 22.099], [5.496, 2.933, 23.503], [1.994, 1.465, 22.114], [10.41, 8.579, 12.738], [5.491, 6.711, 22.106], [0.238, 5.256, 20.043], [1.989, 9.44, 21.913], [8.994, 4.19, 21.913], [1.994, 2.936, 23.499], [5.495, 1.461, 22.121], [1.662, 9.531, 16.352], [0.42, 0.112, 20.12], [8.992, 1.465, 22.117], [7.243, 0.348, 22.41], [0.186, 0.501, 16.808], [1.77, 2.237, 18.504], [7.185, 5.292, 20.319], [1.99, 8.181, 23.492], [7.689, 0.96, 16.602], [5.526, 4.008, 19.836], [0.241, 5.6, 22.391], [7.246, 4.223, 23.871], [8.986, 9.44, 21.916], [8.838, 4.079, 19.779], [7.623, 3.73, 14.131], [0.242, 7.029, 23.918], [2.237, 0.321, 14.999], [7.074, 6.641, 18.337], [6.595, 5.735, 14.22], [6.458, 7.282, 16.788], [0.068, 1.655, 18.815], [0.157, 0.703, 12.177], [1.599, 5.772, 14.227], [5.292, 9.195, 19.933], [3.815, 8.152, 19.827], [0.195, 5.902, 16.714], [9.3, 10.423, 14.305], [4.984, 3.88, 16.769], [7.197, 10.372, 20.256], [2.559, 3.181, 13.869], [6.231, 3.583, 15.668], [10.465, 2.673, 20.286], [0.774, 8.055, 15.162], [3.217, 1.806, 14.878], [4.616, 1.888, 11.998], [0.225, 7.04, 13.747], [5.502, 2.536, 18.188], [6.442, 7.847, 19.562], [4.774, 1.062, 14.409], [1.815, 4.41, 12.752], [9.212, 1.125, 15.699], [9.154, 2.796, 14.993]]}, "structure_after_r2SCAN": {"cell_angstrom": [10.5, 10.5, 29.0], "elements": "O O Si O Si O O O O O Si Si O O O O O O O Si O O Si O O O O O Si O O O O Si O Si O Si O O Si O O O Si O O O Si O Si Si Si Si Si O O O O O O O O O Si Si Si Si O Si O Si O O O Hf O O O O O O O Hf Hf O O O O O Hf Hf O O O O O O Hf Hf O O Hf O Hf O O Hf Hf O Hf Hf O O Hf O Hf O O Hf O O O O O O Hf O Hf O O Hf O O O Hf O Hf Hf O O Hf Hf O O Ti O O Mo O O Ti O O O Ti O O O O O Ti O Mo O O O Ti Ti O", "tags": "11101100100001111100010011001010101110101001101101000000001100000111111121221212111222211121221111211111122112211222122221212222112211121122211211111111111111111111111111", "positions_angstrom": [[4.398, 3.521, 9.97], [10.338, 4.697, 9.469], [2.146, 0.571, 9.3], [2.556, 7.418, 8.532], [4.736, 1.998, 10.378], [6.707, 1.929, 13.425], [2.048, 0.667, 7.705], [3.734, 3.728, 5.772], [1.654, 9.562, 9.667], [0.396, 8.59, 7.488], [4.088, 7.032, 8.182], [5.14, 9.681, 6.653], [4.251, 5.845, 7.094], [0.532, 3.229, 11.903], [5.735, 10.126, 12.369], [7.992, 4.134, 12.339], [0.206, 7.345, 9.752], [0.418, 5.906, 11.901], [7.866, 5.01, 7.382], [4.957, 4.532, 6.456], [5.914, 10.472, 7.854], [8.209, 0.038, 9.085], [1.022, 4.642, 8.345], [4.654, 8.32, 7.392], [6.312, 1.604, 10.119], [6.456, 8.919, 10.088], [7.579, 8.41, 7.683], [7.849, 2.363, 8.122], [0.021, 1.896, 11.138], [9.134, 9.117, 5.611], [4.928, 10.145, 18.334], [1.551, 3.405, 7.433], [7.155, 4.21, 9.759], [1.189, 8.236, 8.836], [8.258, 9.911, 11.764], [10.136, 6.011, 10.442], [6.941, 7.823, 12.549], [7.139, 3.821, 8.202], [3.1, 4.952, 11.701], [9.204, 5.132, 5.24], [3.652, 4.945, 10.153], [6.347, 9.361, 5.577], [3.873, 10.435, 5.98], [2.319, 4.942, 9.244], [6.826, 9.17, 11.669], [7.524, 7.031, 5.496], [6.035, 5.645, 11.6], [1.11, 1.613, 9.97], [2.306, 0.413, 6.122], [3.678, 0.948, 9.708], [7.704, 5.474, 5.834], [7.001, 9.549, 8.678], [0.225, 5.644, 5.627], [2.143, 3.384, 5.892], [7.676, 8.526, 6.058], [5.615, 3.677, 7.673], [6.231, 4.824, 5.427], [2.024, 1.841, 5.388], [4.51, 6.248, 9.577], [9.026, 2.062, 10.523], [0.423, 7.21, 5.171], [0.58, 5.734, 7.221], [1.295, 9.807, 5.456], [1.266, 4.502, 5.062], [0.193, 8.676, 5.896], [5.971, 6.568, 12.932], [7.456, 5.013, 11.11], [7.856, 1.549, 9.533], [8.561, 6.158, 10.74], [9.533, 9.997, 12.738], [2.939, 7.734, 15.954], [5.418, 1.064, 13.03], [8.512, 6.361, 22.019], [3.616, 5.108, 15.858], [6.763, 9.114, 23.793], [5.015, 7.825, 23.413], [8.29, 7.615, 18.359], [1.517, 3.841, 21.83], [8.99, 2.494, 17.967], [3.266, 1.431, 23.852], [4.58, 7.202, 13.462], [1.001, 7.65, 17.764], [8.559, 0.127, 18.641], [8.519, 2.582, 23.417], [-0.236, -0.003, 22.319], [5.02, 3.833, 21.833], [-0.232, 1.431, 23.846], [3.208, 2.17, 16.502], [6.866, 2.41, 19.742], [8.999, 6.259, 13.961], [8.513, 7.826, 23.412], [9.894, 6.33, 18.399], [3.26, 9.115, 23.787], [6.764, 6.673, 23.84], [3.343, 4.935, 20.243], [3.191, -0.174, 20.214], [3.302, 2.505, 19.842], [8.172, 5.121, 18.223], [6.764, 5.242, 22.313], [6.603, 0.824, 18.412], [-0.193, 7.756, 19.981], [2.087, 9.951, 17.96], [1.742, 3.868, 19.665], [5.259, 4.797, 18.068], [1.619, 8.758, 19.625], [3.262, 6.675, 23.839], [3.264, 3.87, 23.785], [3.316, 1.032, 18.472], [8.64, 8.983, 19.772], [-0.24, 9.116, 23.784], [3.263, 5.244, 22.313], [4.606, 6.776, 15.404], [1.866, 4.865, 17.997], [6.768, 1.429, 23.854], [3.265, -0.003, 22.325], [-0.234, 3.872, 23.781], [1.672, 6.046, 16.372], [5.018, 9.084, 21.835], [1.515, 6.363, 22.015], [5.019, 2.579, 23.42], [1.517, 1.111, 22.031], [10.259, 8.509, 12.672], [5.014, 6.357, 22.023], [-0.23, 4.922, 19.964], [1.512, 9.087, 21.829], [8.517, 3.836, 21.83], [1.517, 2.583, 23.415], [5.018, 1.108, 22.038], [1.249, 9.314, 16.267], [-0.042, -0.222, 20.025], [8.515, 1.112, 22.033], [6.766, -0.006, 22.326], [-0.213, 0.296, 16.78], [1.32, 1.964, 18.443], [6.731, 4.968, 20.23], [1.513, 7.827, 23.409], [7.263, 0.727, 16.5], [5.053, 3.688, 19.754], [-0.236, 5.246, 22.308], [6.769, 3.87, 23.788], [8.508, 9.086, 21.833], [8.382, 3.75, 19.699], [7.356, 3.627, 14.149], [-0.235, 6.676, 23.835], [1.887, 0.084, 14.93], [6.639, 6.334, 18.309], [6.353, 5.618, 14.213], [6.017, 7.018, 16.782], [-0.384, 1.327, 18.73], [0.024, 0.635, 12.168], [1.34, 5.617, 14.184], [4.826, 8.889, 19.847], [3.36, 7.84, 19.694], [-0.221, 5.658, 16.605], [9.126, 10.305, 14.27], [4.572, 3.637, 16.681], [6.734, 10.063, 20.168], [2.404, 3.034, 13.833], [5.861, 3.423, 15.601], [10.004, 2.328, 20.216], [0.408, 7.824, 15.12], [2.9, 1.559, 14.797], [4.512, 1.9, 11.974], [-0.011, 6.907, 13.594], [5.053, 2.241, 18.102], [6.013, 7.546, 19.532], [4.481, 0.854, 14.331], [1.738, 4.32, 12.736], [8.831, 0.976, 15.676], [8.846, 2.679, 15.066]]}, "run_times": ["melt and quench of 2 cells with the learned potential PET-MAD, 64 runs (170 atoms): 2,052 to 5,872 s each on 4 vCPUs (AMD EPYC, Intel Xeon).", "r²SCAN relaxation, 127 runs (170 atoms): 117 to 719 s each on 16 vCPUs (AMD EPYC, Intel Xeon).", "HSE06 single point, 4 runs (170 atoms): 478 to 1,026 s each on 16 vCPUs (AMD EPYC, Intel Xeon)."]}